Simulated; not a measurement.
{"formula": "La2NiRhSn4", "space_group": "Amm2", "property": "Bader charges", "method": {"name": "r²SCAN, with Bader's analysis of the density", "program": "our DFT code", "known_error": "In our tests on over 100 crystals, our DFT code's and VASP's mean charges of an element differed by 0.01 e in the median, and by about 0.3 e at most, in perchlorates, where our DFT code's match a calculation with all the electrons."}, "notes": ["Sites are numbered by element in the order of the structure's list, and are given only where an element's atoms differ by 0.05 e or more.", "A Bader charge is not an oxidation state: in a salt it's usually smaller, and in an alloy it also counts how the atoms share the space.", "Our own script averages the atoms' charges, and gives any maximum of the density on a bond between two like atoms of a non-metal or metalloid to those atoms.", "Electrons between the atoms, as in an electride, count as an atom's unless the density has a maximum there.", "The values leave out spin–orbit coupling."], "values": {"mean_charges_e": {"La": 1.51, "Ni": -0.65, "Rh": -1.14, "Sn": -0.3}, "charges_of_unlike_sites_e": {"La1": 1.54, "La2": 1.47, "Sn1": 0.04, "Sn2": -0.69, "Sn3": -0.61, "Sn4": 0.03}, "mean_basin_volumes_Å3": {"La": 24.0, "Ni": 16.9, "Rh": 22.7, "Sn": 26.6}}, "structure": {"cell": {"a": 4.587, "b": 4.556, "c": 18.557}, "sites": [["La", "2a", 0, 0, 0], ["La", "2b", 0.5, 0, 0.222], ["Ni", "2a", 0, 0, 0.7915], ["Rh", "2b", 0.5, 0, 0.4293], ["Sn", "2a", 0, 0, 0.3579], ["Sn", "2a", 0, 0, 0.6584], ["Sn", "2b", 0.5, 0, 0.5672], ["Sn", "2b", 0.5, 0, 0.8566]], "relaxed_in": "r²SCAN", "starting_structure": "a calculated one from the Open Quantum Materials Database"}, "ground_state": {"method": "r²SCAN", "program": "our DFT code", "energy_above_hull_meV_per_atom": 0, "magnetic_order": "none"}, "repeats": [{"of": "Bader's analysis", "report": ["The program critic2 divided VASP's r²SCAN density of our DFT code's structure among the atoms by Bader's method.", "Bader charges, in e, as each element's mean: La +1.50, Ni −0.66, Rh −1.15 and Sn −0.30.", "Where an element's atoms differ, their charges by site are: La1 +1.53, La2 +1.47, Sn1 +0.05, Sn2 −0.68, Sn3 −0.60 and Sn4 +0.04."]}], "run_times": {"this_property": ["Our DFT code, r²SCAN single point with Bader charges (8 atoms, 540 k-points): 82 s on 4 vCPUs (AMD EPYC)."]}}